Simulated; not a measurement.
{"defect": "interstitial O", "place": "1.1 Å from the electrode's outer plane at interface 1", "stack": "amorphous ZrO₂ between Pt(111) electrodes", "series": ["Interstitial O, in a stack of amorphous ZrO₂ between Pt(111) electrodes, by its depth", "Interstitial O at the interface, for amorphous ZrO₂ between electrodes, by the electrode", "Interstitials at interface 1, in a stack of amorphous ZrO₂ between Pt(111) electrodes, by the element"], "model": "The clean cell has 210 atoms and an area of 101 Å², with sides of 10.0 and 10.0 Å. It repeats the electrode and the oxide with no vacuum, so it's a shorted capacitor with two interfaces, whose outer planes of metal are 19.4 Å apart. The electrode is 5 atomic planes of fcc Pt(111). It has r²SCAN's lattice. The oxide has its exact formula, with no further oxygen for the electrode. So thin a glass lies partly in layers along the electrodes. In r²SCAN this glass's bands lie about 0.5 eV higher in its middle than near its faces, which a charged defect feels, and which the given edges average out. The learned potential PET-MAD melted the oxide and cooled it over 19 ps to its bulk's density, with springs that kept the electrode whole and the layers from mixing. r²SCAN took the lowest of 2 such stacks, tried 14 local disturbances on it (none of the last round lowered it by over 0.06 eV), and relaxed its atoms and period. It is one model, and a real interface has many structures. A barrier comes from a straight line through the oxide's inner potentials, extended towards the metal, though in a glass they can bend. ", "method": "Plane-wave PAW DFT, with waves that fade out about a cutoff of 510 eV and end at 561, a shifted 2×2×1 k-mesh and 0.2 eV of Gaussian smearing, extrapolated to none. The meta-GGA r²SCAN relaxed all the atoms. The screened hybrid HSE06, the meta-GGA LAK and the GGA PBEsol are single points on its structures. Each functional's last run had a search for lower electronic states, and a free spin unless a note says otherwise. A hybrid gives the oxide the widest gap of these, and is the least suited to the metal. The learned potential PET-MAD tried it in 14 voids of this region, and relaxed 30 more starts around the best. r²SCAN relaxed 5 of the resulting forms. Before r²SCAN's lowest form was chosen, another learned potential relaxed 64 distortions of the best so far, and r²SCAN relaxed 1 of the new forms that it gave. The lattice is the clean stack's. Every formation energy includes r²SCAN's step to a 4×4×1 mesh, which is +0.04 eV. The oxide's band edges are its bulk's in the same functional, lined up by the potential at its inner atoms. A glass's lie in the tails of its bands. The cell is neutral, so any charge on the defect comes from the electrodes, whose Fermi level sets it. Every value is for this cell's 9.9 × 10¹³ defects per cm², with no correction to a lone defect. Inside the oxide that density favours smaller charges, lowers a positive defect's levels and raises a negative one's. No value has vibrations or temperature.", "known_errors": "Against 10 measured barriers for electrons, in stacks with stoichiometric interfaces, HSE06 was 1.34 eV off on average (42% of their size), mostly too low. That failed our check, as it did no better between like cases than predicting no change. Against 8 measured barriers for electrons, in stacks with oxidised interfaces, HSE06 was 0.80 eV off on average (25% of their size), mostly too low. That failed our check, as it did no better between like cases than predicting no change. A defect's shift of the barrier had the measured sign in 9 of 9 cases in HSE06, as a median over sites, though 7 of those medians were under 0.1 eV. No formation energy or size of a shift was checked. Where this model's barriers differ from a real gate's, a defect inside the oxide can take another charge there, and its energy differs by about its charge times that. In r²SCAN, doubling the cell's area (at one k-point) lowered the formation energies of charged defects inside the oxide by 0.07 to 0.21 eV in HfO₂ (four cases, averaging 3.5% of their mean size) and by 0.4 to 0.5 eV in SiO₂ (three, 23%). It moved two in amorphous Al₂O₃ by −0.1 and +0.7 eV, the second of which had rebuilt the small cell's glass, and two at an interface by up to 0.06 eV. A harder search, from other random starts, agreed within 0.02 eV in 22 of 23 sampled cases, and lowered one O vacancy in a glass by 1.4 eV (23%). Both used only PET-MAD. Further starts from another learned potential lowered 5 of 50 cases by over 0.1 eV, by a median of 0.4 eV (19%) and up to 4.8, and the method says whether this case had those. No search annealed, so a lower form can still be missed, above all in a glass.", "notes": ["With a free spin HSE06 makes a false magnet of this electrode (0.48 μB on its average atom), so its values here have no spin.", "With a free spin LAK makes a false magnet of this electrode (0.45 μB on its average atom), so its values here have no spin."], "conventions": "A formation energy exchanges atoms with O₂ molecules. Edges and peaks count from the Fermi level, and the near atoms' places from the defect, with z rising through the oxide from interface 1 to 2. The barrier runs from the Fermi level to the oxide's conduction edge. The bands' shift fades towards a far electrode because the two are shorted. The barrier's shift follows that of the bands back to the nearer interface, and a positive one raises the electrode's effective work function. A peak is one in the density of Kohn–Sham states on the oxide's atoms near the defect, between −5 and +2.8 eV, and isn't a charge transition level. An orbital of both spins that lay wholly on those atoms would count as two states.", "formation_energy_eV": {"HSE06": -1.39, "LAK": -1.34, "r²SCAN": -1.52, "PBEsol": -1.58}, "electron_barrier_of_the_clean_interface_eV": {"HSE06": 2.93, "LAK": 2.4, "r²SCAN": 2.41, "PBEsol": 2.12}, "shift_of_that_barrier_eV": {"HSE06": 0.0, "LAK": -0.01, "r²SCAN": -0.01, "PBEsol": -0.01}, "agreement_of_the_functionals": {"formation_energy": "the same sign in all, with a spread of 0.24 eV, or 16% of its mean size", "shift_of_the_barrier": "within 0.02 eV of zero in all, with a spread of 0.01 eV"}, "relaxed_structure": {"r²SCAN": {"bonds_angstrom": {"O211": {"Pt66": 2.09, "Pt67": 2.11, "Zr90": 2.14, "Pt63": 2.15}}, "largest_move_of_a_host_atom_angstrom": {"within 5 Å": 0.38, "beyond": 0.11}, "near_atoms_angstrom": {"O211": [0.0, 0.0, 0.0], "Pt66": [0.39, -1.63, -1.24], "Pt67": [1.28, 1.22, -1.16], "Zr90": [-0.22, -0.67, 2.02], "Pt63": [-1.7, 0.53, -1.2], "O202": [1.39, 0.56, 2.38], "O203": [-2.09, -1.71, 1.07], "O194": [-1.69, 0.68, 2.29], "O199": [-0.43, 2.8, 0.91], "Zr76": [1.53, 2.39, 1.48], "O177": [2.02, -2.13, 1.59], "Pt62": [-2.39, -2.12, -1.03], "Pt64": [-0.81, 3.12, -1.09], "Pt70": [3.11, -0.82, -1.2], "O85": [-0.36, -2.53, 2.77], "Pt50": [-0.4, 1.61, -3.45], "Pt53": [1.5, -0.4, -3.51]}}}, "other_minima_without_the_electronic_search": {"r²SCAN": [{"eV_higher": 0.05, "bonded_to": "three Pt and one Zr"}, {"eV_higher": 0.14, "bonded_to": "two Zr and one Pt"}, {"eV_higher": 0.39, "bonded_to": "two Pt and one Zr"}]}, "electrons": {"HSE06": {"oxide_edges_nearest_the_defect_in_the_clean_stack_eV": {"valence": -2.14, "conduction": 2.93}, "those_edges_as_the_layer_of_defects_shifts_them_eV": {"valence": -2.14, "conduction": 2.92}, "peaks_that_it_adds_in_that_gap": "none found", "bader_electrons_gained_by_the_electrode": -0.98, "bader_charges": {"O211": -1.02, "Pt66": 0.15, "Pt67": -0.01, "Zr90": 2.7, "Pt63": 0.15}, "their_changes_from_the_clean_stack": {"Pt66": 0.42, "Pt67": 0.29, "Zr90": 0.07, "Pt63": 0.22}, "shift_of_the_oxide's_bands_eV_by_distance_from_that_interface": {"4 Å": -0.01, "7 Å": -0.01, "10 Å": 0.01, "13 Å": 0.01, "16 Å": 0.0}}, "LAK": {"oxide_edges_nearest_the_defect_in_the_clean_stack_eV": {"valence": -1.7, "conduction": 2.4}, "those_edges_as_the_layer_of_defects_shifts_them_eV": {"valence": -1.71, "conduction": 2.39}, "peaks_that_it_adds_in_that_gap": "none found", "bader_electrons_gained_by_the_electrode": -1.02, "bader_charges": {"O211": -1.05, "Pt66": 0.14, "Pt67": -0.02, "Zr90": 2.68, "Pt63": 0.14}, "their_changes_from_the_clean_stack": {"Pt66": 0.41, "Pt67": 0.28, "Zr90": 0.08, "Pt63": 0.21}, "shift_of_the_oxide's_bands_eV_by_distance_from_that_interface": {"4 Å": -0.01, "7 Å": -0.01, "10 Å": 0.01, "13 Å": 0.0, "16 Å": 0.0}}, "r²SCAN": {"oxide_edges_nearest_the_defect_in_the_clean_stack_eV": {"valence": -1.58, "conduction": 2.41}, "those_edges_as_the_layer_of_defects_shifts_them_eV": {"valence": -1.59, "conduction": 2.4}, "peaks_that_it_adds_in_that_gap": "none found", "bader_electrons_gained_by_the_electrode": -0.97, "bader_charges": {"O211": -1.01, "Pt66": 0.13, "Pt67": -0.02, "Zr90": 2.65, "Pt63": 0.13}, "their_changes_from_the_clean_stack": {"Pt66": 0.41, "Pt67": 0.27, "Zr90": 0.07, "Pt63": 0.21}, "spin_on_the_near_atoms_muB": 0.0, "shift_of_the_oxide's_bands_eV_by_distance_from_that_interface": {"4 Å": -0.01, "7 Å": -0.01, "10 Å": 0.0, "13 Å": 0.0, "16 Å": 0.0}}, "PBEsol": {"oxide_edges_nearest_the_defect_in_the_clean_stack_eV": {"valence": -1.37, "conduction": 2.12}, "those_edges_as_the_layer_of_defects_shifts_them_eV": {"valence": -1.37, "conduction": 2.11}, "peaks_that_it_adds_in_that_gap": "none found", "bader_electrons_gained_by_the_electrode": -0.9, "bader_charges": {"O211": -0.94, "Pt66": 0.12, "Pt67": -0.03, "Zr90": 2.54, "Pt63": 0.12}, "their_changes_from_the_clean_stack": {"Pt66": 0.38, "Pt67": 0.26, "Zr90": 0.08, "Pt63": 0.19}, "spin_on_the_near_atoms_muB": 0.0, "shift_of_the_oxide's_bands_eV_by_distance_from_that_interface": {"4 Å": -0.01, "7 Å": -0.01, "10 Å": 0.0, "13 Å": 0.0, "16 Å": 0.0}}}, "run_times": ["survey of an interstitial's places with the learned potential PET-MAD (211 atoms): 127 s on 16 vCPUs (AMD EPYC).", "search of the defect's forms with the learned potential PET-MAD (211 atoms): 265 s on 16 vCPUs (AMD EPYC).", "relaxation with r²SCAN, 7 runs (210 to 211 atoms): 99 to 387 s each on 16 vCPUs (AMD EPYC).", "single point with r²SCAN, 4 runs (210 to 211 atoms): 164 to 569 s each on 32 vCPUs (AMD EPYC).", "relaxations with a learned potential, and not DFT (211 atoms): 10 s on one shared H100.", "single point with HSE06, 3 runs (210 to 211 atoms): 60 to 302 s each on one H200.", "single point with LAK (210 atoms): 1,994 s on 32 vCPUs (AMD EPYC).", "single point with LAK, 2 runs (210 to 211 atoms): 333 to 468 s each on 16 vCPUs (AMD EPYC).", "single point with PBEsol, 2 runs (210 to 211 atoms): 248 to 423 s each on 32 vCPUs (AMD EPYC)."]}